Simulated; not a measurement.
{"material": "Mo₀.₅W₀.₅Te₂ on MoSe₂", "family": "stacked monolayers of transition-metal dichalcogenides", "design": {"first": "MoSe2", "second": "Mo0.5W0.5Te2"}, "what": "The band offsets of one monolayer on another. The barrier for an electron is the second sheet's conduction edge less the first's, and for a hole the first's valence edge less the second's. Where a sheet's two faces are of different elements, the one named last faces the other sheet. A polar sheet's free structure may be given either way up. No sheet's stability was tested. Structures are Cartesian, in Å.", "method": "Each free sheet is relaxed in r²SCAN+rVV10 within its structure type, after a rough relaxation in PBEsol. Its band edges against the vacuum are HSE06's, with r²SCAN's shift by spin–orbit coupling. A slightly strained common cell, relaxed in r²SCAN+rVV10, adds the dipole that joining makes. It stands for a twisted or incommensurate stack, on which the spacing and binding depend. The sheets' mixing of states and screening of each other are left out, as are excitons, and an alloy is one ordered cell. All is in VASP, without spin polarisation.", "check_against_measurements": {"summary": "Five measured barriers for electrons, all between dichalcogenides of Mo, W or Pt, were missed by 0.07 eV on average, and the difference between two that share a sheet by 0.13 eV, against 0.29 for predicting no change. Three are differences of excitons' energies that neglect their binding, so are probably too small (Baranowski 2017, Catanzaro 2023, Zhao 2024), one is converted from a valence offset (Li 2021, with Goryca 2019's gaps), and the only one from tunnelling spectra was missed by 0.26 eV (Zhang 2025). No polar sheet, no sheet of Zr, Hf or Pd, and no gap or binding energy was checked.", "properties": {"barrier for electrons": {"bar": "missed, with only five measured junctions and four independent changes, where it asks for six of each (their error in a change was 0.13 eV, against 0.29 for predicting none)", "least_change_taken_as_resolved": "0.3 eV"}}, "failed": {"barrier for holes": "an error in a change of 1.12 eV, against a bar of 0.35 and 1.07 for predicting no change, mostly through three doubtful measurements among nine"}}, "warnings": ["The telluride alloy is in its prismatic form. Grown crystals with over about 8% of W are distorted semimetals instead (Rhodes et al., arXiv:1610.02480)."], "caution": "Some of these results are doubtful; see the notes after them.", "first": {"name": "MoSe2", "formula": "MoSe2", "structure_type": "trigonal prisms, like MoS₂", "edges_against_the_facing_vacuum_eV": {"r2SCAN": {"valence": -5.551, "conduction": -3.987}, "HSE06": {"valence": -5.744, "conduction": -3.84}, "HSE06_with_spin_orbit_shift": {"valence": -5.643, "conduction": -3.849}}, "edges_in_this_cell's_zone": ["K", "K"], "gap_eV": 1.795, "least_direct_gap_eV": 1.795, "vacuum_rise_from_far_to_facing_side_eV": 0.0, "before_relaxing": {"symbols": ["Se", "Mo", "Se"], "cell": [[3.3536, 0.0, 0.0], [-1.6768, 2.904303, 0.0], [0.0, 0.0, 17.349461]], "positions": [[-0.0, 1.936202, 7.0], [0.0, 0.0, 8.674731], [-0.0, 1.936202, 10.349461]]}, "relaxed": {"symbols": ["Se", "Mo", "Se"], "cell": [[3.307754, 0.0, 0.0], [-1.653877, 2.864599, 0.0], [0.0, 0.0, 17.318361]], "positions": [[-0.0, 1.909733, 7.0], [-0.0, 0.0, 8.65918], [-0.0, 1.909733, 10.318361]]}}, "second": {"name": "Mo0.5W0.5Te2", "formula": "MoWTe4", "structure_type": "trigonal prisms, with the metals ordered in a 2×2 cell", "edges_against_the_facing_vacuum_eV": {"r2SCAN": {"valence": -4.936, "conduction": -3.776}, "HSE06": {"valence": -5.115, "conduction": -3.632}, "HSE06_with_spin_orbit_shift": {"valence": -4.917, "conduction": -3.631}}, "edges_in_this_cell's_zone": ["K", "K"], "gap_eV": 1.286, "least_direct_gap_eV": 1.286, "vacuum_rise_from_far_to_facing_side_eV": 0.0, "before_relaxing": {"symbols": ["Te", "Mo", "Te", "Te", "Mo", "Te", "Te", "W", "Te", "Te", "W", "Te"], "cell": [[7.1788, 0.0, 0.0], [-3.5894, 6.217023, 0.0], [0.0, 0.0, 17.58497]], "positions": [[0.0, 2.072341, 7.0], [0.0, 0.0, 8.792485], [0.0, 2.072341, 10.58497], [-1.7947, 5.180853, 7.0], [-1.7947, 3.108512, 8.792485], [-1.7947, 5.180853, 10.58497], [3.5894, 2.072341, 7.0], [3.5894, 0.0, 8.792485], [3.5894, 2.072341, 10.58497], [1.7947, 5.180853, 7.0], [1.7947, 3.108512, 8.792485], [1.7947, 5.180853, 10.58497]]}, "relaxed": {"symbols": ["Te", "Mo", "Te", "Te", "Mo", "Te", "Te", "W", "Te", "Te", "W", "Te"], "cell": [[7.086138, -5.8e-05, 0.0], [-3.543119, 6.136863, 0.0], [0.0, 0.0, 17.595592]], "positions": [[-0.000896, 2.045103, 7.0], [0.002971, 0.001715, 8.797796], [-0.000896, 2.045103, 10.595592], [-1.772456, 5.113535, 7.0], [-1.768588, 3.070147, 8.797796], [-1.772456, 5.113535, 10.595592], [3.544124, 2.046201, 7.002349], [-0.003405, 6.134897, 8.797796], [3.544124, 2.046201, 10.593243], [1.772564, 5.114632, 7.002349], [1.768154, 3.066465, 8.797796], [1.772564, 5.114632, 10.593243]]}}, "alignment": "type II, with electrons in MoSe₂ and holes in Mo₀.₅W₀.₅Te₂, 1.16 eV apart", "barriers_from_first_into_second_eV": {"electron": 0.122, "hole": -0.631}, "stack": {"principal_strains": [[0.0147, 0.0147], [-0.014, -0.0141]], "spacing_A": 3.695, "rigid_binding_meV_per_A2": 17.39, "rise_of_second_sheet_by_the_dipole_eV": -0.096, "before_relaxing": {"symbols": ["Se", "Mo", "Se", "Se", "Mo", "Se", "Se", "Mo", "Se", "Se", "Mo", "Se", "Se", "Mo", "Se", "Se", "Mo", "Se", "Se", "Mo", "Se", "Se", "Mo", "Se", "Se", "Mo", "Se", "Se", "Mo", "Se", "Se", "Mo", "Se", "Se", "Mo", "Se", "Se", "Mo", "Se", "Te", "Mo", "Te", "Te", "Mo", "Te", "Te", "W", "Te", "Te", "W", "Te", "Te", "Mo", "Te", "Te", "Mo", "Te", "Te", "W", "Te", "Te", "W", "Te", "Te", "Mo", "Te", "Te", "Mo", "Te", "Te", "W", "Te", "Te", "W", "Te"], "cell": [[12.10113, 0.0, 0.0], [6.050566, 10.479988, 0.0], [0.0, 0.0, 24.342953]], "positions": [[10.704847, 8.330247, 7.0], [9.308562, 9.673835, 8.65918], [10.704847, 8.330247, 10.318361], [13.962843, 7.524094, 7.0], [12.566559, 8.867682, 8.65918], [13.962843, 7.524094, 10.318361], [5.11971, 6.717941, 7.0], [15.824556, 8.061529, 8.65918], [5.11971, 6.717941, 10.318361], [8.377706, 5.911788, 7.0], [6.981422, 7.255377, 8.65918], [8.377706, 5.911788, 10.318361], [11.635703, 5.105635, 7.0], [10.239418, 6.449224, 8.65918], [11.635703, 5.105635, 10.318361], [2.792569, 4.299482, 7.0], [13.497415, 5.643071, 8.65918], [2.792569, 4.299482, 10.318361], [6.050566, 3.493329, 7.0], [4.654281, 4.836918, 8.65918], [6.050566, 3.493329, 10.318361], [9.308562, 2.687176, 7.0], [7.912278, 4.030765, 8.65918], [9.308562, 2.687176, 10.318361], [12.566559, 1.881023, 7.0], [11.170274, 3.224612, 8.65918], [12.566559, 1.881023, 10.318361], [3.723425, 1.07487, 7.0], [2.327141, 2.418459, 8.65918], [3.723425, 1.07487, 10.318361], [6.981422, 0.268717, 7.0], [5.585137, 1.612306, 8.65918], [6.981422, 0.268717, 10.318361], [16.289984, 9.942553, 7.0], [8.843134, 0.806153, 8.65918], [16.289984, 9.942553, 10.318361], [7.44685, 9.1364, 7.0], [0.0, 0.0, 8.65918], [7.44685, 9.1364, 10.318361], [11.403705, 5.409995, 17.342953], [12.407748, 7.156659, 15.545157], [11.403705, 5.409995, 13.747361], [11.403705, 1.916665, 17.342953], [12.407748, 3.66333, 15.545157], [11.403705, 1.916665, 13.747361], [8.376201, 7.156659, 17.340604], [9.389668, 1.916665, 15.545157], [8.376201, 7.156659, 13.74971], [8.376201, 3.66333, 17.340604], [9.389668, 5.409994, 15.545157], [8.376201, 3.66333, 13.74971], [5.353139, 1.916665, 17.342953], [6.357183, 3.66333, 15.545157], [5.353139, 1.916665, 13.747361], [11.403705, 8.903323, 17.342953], [6.357182, 0.17, 15.545157], [11.403705, 8.903323, 13.747361], [14.426766, 3.663329, 17.340604], [9.389668, 8.903324, 15.545157], [14.426766, 3.663329, 13.74971], [2.325636, 0.17, 17.340604], [3.339103, 1.916665, 15.545157], [2.325636, 0.17, 13.74971], [5.35314, 8.903324, 17.342953], [12.407748, 0.17, 15.545157], [5.35314, 8.903324, 13.747361], [5.35314, 5.409994, 17.342953], [6.357183, 7.156659, 15.545157], [5.35314, 5.409994, 13.747361], [8.3762, 0.17, 17.340604], [3.339102, 5.409994, 15.545157], [8.3762, 0.17, 13.74971], [14.426766, 7.156659, 17.340604], [15.440234, 8.903324, 15.545157], [14.426766, 7.156659, 13.74971]]}, "relaxed": {"symbols": ["Se", "Mo", "Se", "Se", "Mo", "Se", "Se", "Mo", "Se", "Se", "Mo", "Se", "Se", "Mo", "Se", "Se", "Mo", "Se", "Se", "Mo", "Se", "Se", "Mo", "Se", "Se", "Mo", "Se", "Se", "Mo", "Se", "Se", "Mo", "Se", "Se", "Mo", "Se", "Se", "Mo", "Se", "Te", "Mo", "Te", "Te", "Mo", "Te", "Te", "W", "Te", "Te", "W", "Te", "Te", "Mo", "Te", "Te", "Mo", "Te", "Te", "W", "Te", "Te", "W", "Te", "Te", "Mo", "Te", "Te", "Mo", "Te", "Te", "W", "Te", "Te", "W", "Te"], "cell": [[12.10113, 0.0, 0.0], [6.050566, 10.479988, 0.0], [0.0, 0.0, 24.614724]], "positions": [[10.703944, 8.331049, 7.000443], [9.307426, 9.67426, 8.643894], [10.701419, 8.328536, 10.283659], [13.963896, 7.524351, 7.00019], [12.564907, 8.868265, 8.642089], [13.960272, 7.526689, 10.280545], [5.119748, 6.718245, 7.000512], [15.824673, 8.062415, 8.643135], [5.119206, 6.719821, 10.287818], [8.377499, 5.911668, 7.000735], [6.981756, 7.255277, 8.644264], [8.377867, 5.907307, 10.287474], [11.635414, 5.104507, 7.0], [10.238899, 6.448233, 8.641794], [11.637036, 5.102294, 10.278703], [2.79293, 4.299412, 7.000379], [13.497886, 5.643392, 8.640718], [2.796259, 4.302916, 10.283163], [6.05066, 3.493387, 7.001107], [4.655827, 4.838075, 8.642866], [6.051909, 3.493752, 10.292239], [9.30885, 2.687011, 7.000676], [7.912799, 4.029617, 8.6434], [9.309606, 2.684559, 10.288922], [12.56663, 1.880852, 7.000582], [11.170953, 3.222804, 8.642173], [12.570344, 1.881375, 10.286384], [3.723233, 1.074691, 7.000774], [2.328098, 2.419019, 8.642933], [3.724676, 1.076369, 10.28984], [6.981314, 0.268944, 7.00086], [5.584684, 1.61304, 8.643646], [6.978154, 0.269831, 10.289601], [16.290062, 9.942428, 7.000839], [8.842456, 0.805566, 8.643613], [16.287823, 9.944101, 10.289298], [7.446813, 9.136367, 7.000862], [0.00014, -0.000347, 8.644534], [7.446737, 9.135343, 10.289711], [11.405424, 5.41006, 17.614724], [12.408159, 7.157467, 15.799928], [11.403175, 5.41227, 13.987545], [11.405165, 1.916587, 17.614478], [12.406605, 3.662801, 15.799442], [11.400967, 1.917412, 13.980651], [8.374356, 7.156869, 17.612036], [9.389026, 1.918011, 15.797659], [8.374905, 7.159052, 13.982467], [8.374578, 3.663518, 17.612077], [9.388248, 5.411145, 15.799006], [8.371936, 3.665002, 13.980717], [5.354528, 1.916567, 17.614475], [6.356495, 3.662802, 15.798521], [5.355738, 1.916102, 13.97687], [11.405225, 8.903323, 17.614551], [6.358073, 0.170736, 15.798751], [11.40935, 8.906478, 13.982691], [2.323947, 3.663316, 17.612259], [9.390375, 8.903804, 15.797101], [2.322135, 3.659729, 13.98615], [2.324084, 0.16988, 17.611588], [3.339676, 1.915773, 15.797601], [2.324062, 0.170612, 13.980838], [5.354705, 8.903383, 17.61426], [0.306069, 0.169763, 15.797187], [5.355369, 8.901703, 13.978498], [5.354843, 5.410088, 17.614383], [6.35661, 7.156433, 15.797432], [5.354806, 5.406015, 13.979158], [8.374848, 0.16997, 17.611741], [3.339958, 5.408815, 15.799235], [8.376031, 0.170894, 13.980902], [14.425056, 7.156716, 17.612348], [15.441747, 8.903721, 15.797535], [14.42804, 7.154036, 13.987963]]}}, "notes_on_the_results": {"warnings": ["One barrier is too near zero for this method to settle the type of alignment."]}, "run_times": ["r²SCAN+rVV10 relaxation of a free sheet in VASP, on 10×10 k-points (3 atoms): 293 s on 16 vCPUs (Intel Xeon).", "r²SCAN and HSE06 bands of a free sheet in VASP, on 18×18 k-points (3 atoms): 258 s on 16 vCPUs (Intel Xeon).", "r²SCAN bands of a free sheet with spin–orbit coupling in VASP, on 36×36 k-points (3 atoms): 449 s on 16 vCPUs (Intel Xeon).", "r²SCAN+rVV10 relaxation of a free sheet in VASP, on 5×5 k-points (12 atoms): 1,898 s on 16 vCPUs (Intel Xeon).", "r²SCAN and HSE06 bands of a free sheet in VASP, on 6×6 k-points (12 atoms): 557 s on 60 vCPUs (Intel Xeon).", "r²SCAN bands of a free sheet with spin–orbit coupling in VASP, on 6×6 k-points (12 atoms): 683 s on 60 vCPUs (Intel Xeon).", "r²SCAN+rVV10 search for the stack's spacing in VASP, on 2×2 k-points (75 atoms): 1,475 s on 60 vCPUs (Intel Xeon).", "r²SCAN+rVV10 relaxation of the stack in VASP, on 2×2 k-points (75 atoms): 831 s on 60 vCPUs (Intel Xeon).", "r²SCAN+rVV10 energy and dipole of the stack in VASP, on 2×2 k-points (75 atoms): 556 s on 60 vCPUs (Intel Xeon).", "r²SCAN+rVV10 energy and dipole of the stack's lower sheet in VASP, on 2×2 k-points (39 atoms): 273 s on 60 vCPUs (Intel Xeon).", "r²SCAN+rVV10 energy and dipole of the stack's upper sheet in VASP, on 2×2 k-points (36 atoms): 256 s on 60 vCPUs (Intel Xeon)."]}